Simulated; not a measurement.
{"formula": "K2TcBr4Cl2", "space_group": "C2/m", "property": "altermagnetism and spin splitting", "method": {"name": "r²SCAN+rVV10", "program": "dft", "known_error": "Its classing of a given order agreed with a second analysis for all 137 antiferromagnets in our tests, so it is as sure as the calculated order and structure."}, "notes": ["In the calculated order, spins are opposed in half of the Tc–Tc pairs at 7.05 Å and in half at 7.09 Å. The real crystal's pattern can be another.", "The remaining notes are on the crystal's structure and ground state.", "Without a U, the gap in r²SCAN+rVV10 of a compound with moments on an open d shell can be several times too narrow.", "r²SCAN+rVV10 can choose the wrong magnetic order, or give one to a crystal that really has none."], "structure": {"cell": {"a": 12.1, "b": 7.221, "c": 7.375, "beta": 127.06}, "sites": [["K", "4i", 0.2485, 0, 0.7266], ["Tc", "2a", 0, 0, 0], ["Br", "8j", 0.0285, 0.2453, 0.788], ["Cl", "4i", 0.2408, 0, 0.2889]], "relaxed_in": "r²SCAN+rVV10", "starting_structure": "a calculated one from the Alexandria database"}, "values": {"is_altermagnet": false, "largest_spin_moment_within_a_sphere_μB": 2.07}, "ground_state": {"method": "r²SCAN+rVV10", "program": "dft", "energy_above_hull_meV_per_atom": 2, "magnetic_order": "antiferromagnetic"}, "notes_on_the_results": {"notes": ["It isn't an altermagnet, since a translation takes one spin's atoms to the other's, which makes the two spins' bands the same at every k-point. None of the orders that were searched is one."]}}